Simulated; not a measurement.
{"property": "how strain changes a hop's barrier", "host": "polar orthorhombic HfO2", "formula": "HfO2", "defect": "an interstitial Ca", "symbol": "Ca_i", "method": "Plane-wave PAW DFT, in a supercell of 144 sites with one k-point away from Γ, Gaussian smearing of 0.01 eV and no symmetry, at 0 K and without vibrations, dispersion or spin–orbit coupling. The starts are the lowest form and the highest saddle of the lowest path for long-range travel that a search with elastic bands had found in r²SCAN, without strain and with an older build. r²SCAN relaxed the atoms to 0.005 eV/Å without strain, and to 0.01 at each strain of the series. The saddle, to twice those forces, came from a minimum-mode search that tested its curvature and order once but not its ends, and was mostly followed by relaxations across that mode and our own Newton steps along it. HSE06 and PBEsol each moved the atoms again, without strain. Each method has its own lattice and elastic constants, and its cutoff's middle is 570 eV in r²SCAN, 510 eV in HSE06 and 510 eV in PBEsol. Each relaxed cell was searched for lower electronic states. A strained one starts from the unstrained structure and magnetic order, so another form may come lower under strain. Dipoles come from the stress less the perfect supercell's, averaged over the defect's own symmetry. Charged formation energies have Kumagai and Oba's correction, with r²SCAN's static permittivity and its slope in the strain. Their dipoles take the band edge's own slope, in place of the program's estimated offset. A barrier is a plain difference of energies.", "known_error": "This kind missed its check against measurements. The main methods missed five measured migration volumes, all small, by 93% of their mean size on average. Only one was in a host with a gap, germanium, where r²SCAN has the right sign but over twice the size. No saddle's anisotropy was checked. A migration volume can depend on the supercell's size, mostly in oxides and Ge. In r²SCAN a larger supercell changed 13 of 77 migration volumes by over 10% and 0.5 Å³, with a median of 19% among those. Ten of them were among the 32 in oxides, and two among the five in Ge.", "definitions": "Strain and stress are positive in tension. The conventional cell's a lies along x and its b in the plane of x and y, and tensors are listed as xx, yy, zz, yz, xz and xy. The elastic dipole is minus the formation energy's slope in the strain, with the atoms' chemical potentials fixed. The relaxation volume is that energy's slope in the pressure, where 1 Å³ is 6.24 meV/GPa. It's the crystal's change of volume at a fixed number of sites. An atom's listed neighbours are only its nearest, and may leave out bonds that are over about a tenth longer. A charged defect's values depend on where its electrons go, and have the Fermi level tied to the valence band's top unless they name the conduction band. Where a strain splits either edge, dipoles and slopes take its mean. The barrier is the saddle's energy over the lowest form's, which needn't lie beside it, and leaves out the defect's formation. The migration dipole is the saddle's less the mean over the lowest form's orientations, and a positive migration volume means that pressure raises the barrier. Under biaxial strain the crystal is a film on the named plane with a free face, and under uniaxial stress a bar along the named direction with free sides, both by linear elasticity.", "notes": ["In the search its energy depended noticeably on the supercell's size.", "Another path's top lay within 0.15 eV of this saddle, and could come lower under strain.", "This charge needn't be the stable one at a given Fermi level.", "Without strain, one such path runs only along one line, or any equivalent one, and the search found none as low that spreads further.", "At a biaxial strain of -2% in r²SCAN, the saddle may have changed its form, as an atom moved 0.60 Å."], "host_crystal": {"space_group": "Pca2_1", "a_b_c_Å": {"r²SCAN": [5.246, 5.03, 5.059], "HSE06": [5.245, 5.034, 5.061], "PBEsol": [5.228, 5.018, 5.042]}, "volume_per_atom_Å3": {"r²SCAN": 11.12, "HSE06": 11.14, "PBEsol": 11.02}, "bulk_modulus_GPa": {"r²SCAN": 223, "HSE06": 222, "PBEsol": 222}, "elastic_constants_in_r²SCAN_GPa": {"C11": 391, "C12": 149, "C13": 112, "C22": 419, "C23": 134, "C33": 411, "C44": 98, "C55": 94, "C66": 138}, "band_gap_eV": {"r²SCAN": 4.94, "HSE06": 6.09, "PBEsol": 4.34}, "gap_under_pressure_meV_per_GPa": {"r²SCAN": 11.1, "HSE06": 8.8, "PBEsol": 11.4}}, "lowest_form": {"charge": 2, "net_spin_μB": 0, "structure_in_r²SCAN": {"point_group_within_0.1_Å": "1", "in_words": "One Ca lies between the sites, with 6 O at 2.06 to 2.34 Å, 1 O at 2.64 Å and 5 Hf at 2.71 to 2.87 Å. One O has 1 Ca at 2.06 Å, 2 Hf at 2.13 to 2.23 Å and 1 Hf at 2.46 Å, and lies 0.53 Å from a site of O, which in the perfect crystal has 3 neighbours at a mean 2.10 Å. The host's other largest moves are Hf by 0.43 Å.", "nearest_atoms_Å": ["O 0.55 0.57 -0.66", "Ca -0.55 -0.57 0.66", "Hf -0.44 2.19 0.32", "O -1.95 -1.90 1.60", "O -1.48 -1.79 -0.90", "O -0.97 0.91 2.22", "Hf -0.10 -0.79 -2.29", "O 0.78 -2.10 1.71", "O -2.17 0.85 -0.24", "Hf 2.31 -0.78 0.41", "O 1.12 -1.98 -0.84", "Hf -0.11 -0.65 3.33", "Hf -0.53 -3.36 0.48", "Hf -3.35 -0.81 0.39"]}, "Bader_charges_and_volumes_in_r²SCAN": "Ca +1.39 e and 9.0 Å³; O -1.36 e and 11.3 Å³; the perfect host's Hf +2.74 e and 9.8 Å³; the perfect host's O -1.37 e and 11.8 Å³", "elastic_dipole_eV": {"r²SCAN": [31.0, 26.5, 26.1, 0.7, 2.7, 1.1], "HSE06": [32.1, 26.3, 26.6, 0.7, 2.5, 1.3], "PBEsol": [26.5, 25.7, 24.9, 1.7, 3.1, 0.1]}, "relaxation_volume_Å3": {"r²SCAN": 20.1, "HSE06": 20.6, "PBEsol": 18.5}, "relaxation_volume_with_the_Fermi_level_at_the_conduction_band_Å3": {"r²SCAN": 23.7, "HSE06": 23.5, "PBEsol": 22.2}}, "saddle": {"charge": 2, "net_spin_μB": 0, "structure_in_r²SCAN": {"point_group_within_0.1_Å": "1", "in_words": "One Ca lies between the sites, with 3 O at 2.04 to 2.10 Å, 1 O at 2.27 Å, 2 Hf at 2.52 to 2.59 Å and 2 O at 2.59 to 2.64 Å. One O has 3 Hf at 2.04 to 2.19 Å, 1 Ca at 2.04 Å and 3 O at 2.40 to 2.43 Å, and lies 0.95 Å from a site of O, which in the perfect crystal has 4 neighbours at a mean 2.18 Å. The host's other largest moves are Hf by 0.76 Å, O by 0.49 Å, O by 0.49 Å and O by 0.46 Å.", "nearest_atoms_Å": ["O -0.31 0.90 -0.36", "Ca 0.31 -0.90 0.36", "Hf -0.78 1.87 1.37", "O 1.29 -2.65 0.86", "O -1.59 -1.78 0.52", "Hf 1.46 1.69 -1.23", "Hf -1.39 -0.58 -1.56", "O 0.68 0.23 2.29", "O -2.65 0.40 -0.21", "O 0.43 0.28 -2.58", "O 1.03 2.69 0.58", "Hf 2.48 -0.94 1.64", "O 2.54 0.37 0.01", "O -0.19 -2.31 -1.82"]}, "Bader_charges_and_volumes_in_r²SCAN": "Ca +1.40 e and 9.8 Å³; O -1.33 e and 10.2 Å³", "elastic_dipole_eV": {"r²SCAN": [48.2, 30.4, 28.0, -6.8, 16.4, -1.2], "HSE06": [49.4, 30.4, 29.0, -6.4, 17.1, -1.0], "PBEsol": [42.8, 27.5, 24.4, -7.2, 13.8, -1.2]}, "relaxation_volume_Å3": {"r²SCAN": 25.8, "HSE06": 26.8, "PBEsol": 22.7}, "relaxation_volume_with_the_Fermi_level_at_the_conduction_band_Å3": {"r²SCAN": 29.4, "HSE06": 29.6, "PBEsol": 26.4}}, "hop": {"largest_moves_between_its_ends": "Ca by (-2.2, 0.0, 2.5) Å", "barrier_eV": {"r²SCAN": 2.37, "HSE06": 2.4, "PBEsol": 2.31}, "migration_dipole_eV": {"r²SCAN": [17.2, 3.9, 1.9, -6.8, 16.4, -1.2], "HSE06": [17.4, 4.2, 2.5, -6.4, 17.1, -1.0], "PBEsol": [16.3, 1.8, -0.4, -7.2, 13.8, -1.2]}, "migration_volume_Å3": {"r²SCAN": 5.7, "HSE06": 6.1, "PBEsol": 4.2}, "slopes_of_the_barrier": {"meV_per_%_of_biaxial_strain": {"(0 0 1)": {"r²SCAN": -199, "HSE06": -201, "PBEsol": -185}}, "meV_per_%_of_strain_under_uniaxial_stress": {"[1 0 0]": {"r²SCAN": -157, "HSE06": -158, "PBEsol": -158}}}, "classical_rates_with_an_assumed_prefactor_of_1e13_per_s": {"at_400_°C": {"log10_of_hops_per_s": {"r²SCAN": -4.7, "HSE06": -5.0, "PBEsol": -4.3}, "factor_at_1_GPa_of_pressure": {"r²SCAN": 0.54, "HSE06": 0.52, "PBEsol": 0.64}, "range_of_the_methods_in_decades": 0.7}}}, "agreement_of_the_methods": "Each of the defect's volumes and slopes has 3 methods. Of the 7 that aren't close to zero, they agree on every sign, and their range is a median 10% of the largest size.", "series_in_r²SCAN": {"hydrostatic_pressure": {"volume_change_%": [-1.5, 0.0, 1.5], "pressure_GPa": [3.49, 0.0, -3.19], "lowest_form": {"mean_distance_from_Ca_to_its_5_nearest_O_Å": [2.168, 2.173, 2.178]}, "saddle": {"mean_distance_from_Ca_to_its_4_nearest_O_Å": [2.101, 2.119, 2.141]}, "barrier_eV": [2.471, 2.367, 2.251]}, "biaxial_strain_on_(0 0 1)": {"strain_%": [-2.0, -1.0, 0.0, 1.0, 2.0], "stress_GPa": [-10.48, -5.03, 0.0, 4.53, 8.4], "volume_change_per_unit_strain": 1.4, "lowest_form": {"mean_distance_from_Ca_to_its_5_nearest_O_Å": [2.168, 2.17, 2.173, 2.176, 2.177]}, "saddle": {"mean_distance_from_Ca_to_its_4_nearest_O_Å": [2.113, 2.099, 2.119, 2.142, 2.165]}, "barrier_eV": [2.661, 2.551, 2.367, 2.167, 1.999]}, "uniaxial_stress_along_[1 0 0]": {"strain_%": [-1.0, 0.0, 1.0], "stress_GPa": [-3.38, 0.0, 3.15], "volume_change_per_unit_strain": 0.52, "lowest_form": {"mean_distance_from_Ca_to_its_5_nearest_O_Å": [2.175, 2.173, 2.169]}, "saddle": {"mean_distance_from_Ca_to_its_4_nearest_O_Å": [2.111, 2.119, 2.127]}, "barrier_eV": [2.517, 2.367, 2.209]}}, "run_times": ["r²SCAN relaxation and search for lower states of the perfect supercell, in the DFT code (144 atoms): 171 s on 16 vCPUs (AMD EPYC).", "r²SCAN relaxation and search for lower states, in the DFT code (145 atoms): 338 s on 16 vCPUs (Intel Xeon).", "r²SCAN relaxations and searches for lower states under strain of the perfect supercell, in the DFT code, 3 runs (144 atoms): 252 to 462 s each on 16 vCPUs (AMD EPYC).", "r²SCAN relaxations and searches for lower states under strain, in the DFT code (145 atoms): 3,326 s on 16 vCPUs (Intel Xeon).", "r²SCAN saddle search and search for lower states, in the DFT code (145 atoms): 2,086 s on 16 vCPUs (Intel Xeon).", "r²SCAN saddle searches and searches for lower states under strain, in the DFT code (145 atoms): 5,923 s on 16 vCPUs (Intel Xeon).", "HSE06 relaxation and search for lower states of the perfect supercell, in the DFT code (144 atoms): 43 s on one H200.", "HSE06 relaxation and search for lower states, in the DFT code (145 atoms): 66 s on one H100.", "HSE06 saddle search and search for lower states, in the DFT code (145 atoms): 51 s on one H100.", "PBEsol relaxation and search for lower states of the perfect supercell, in the DFT code (144 atoms): 105 s on 8 vCPUs (AMD EPYC).", "PBEsol relaxation and search for lower states, in the DFT code (145 atoms): 369 s on 8 vCPUs (AMD EPYC).", "PBEsol saddle search and search for lower states, in the DFT code (145 atoms): 290 s on 8 vCPUs (AMD EPYC)."]}